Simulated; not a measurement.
{"formula": "CuAuAl2O4", "space_group": "P-6m2", "property": "band gap", "method": {"name": "HSE06, without phonons or spin–orbit coupling, but for the values that name the coupling", "program": "dft", "known_error": "In our tests on 80 compounds of Cu or Ag, HSE06 missed the measured gap by 0.35 eV on average, and was usually too narrow."}, "notes": ["The change that spin–orbit coupling makes to the gap is from HSE06 made self-consistent with it.", "The remaining notes are on the crystal's structure and ground state.", "r²SCAN binds monovalent Cu in oxides too weakly against divalent Cu and the metal, by about 0.1 eV for each Cu atom in our test against measurement. So it makes Cu₂O unstable against CuO and Cu, though the real one is stable."], "structure": {"cell": {"a": 2.875, "c": 11.766}, "sites": [["Cu", "1a", 0, 0, 0], ["Au", "1d", "1/3", "2/3", 0.5], ["Al", "2i", "2/3", "1/3", 0.2394], ["O", "2g", 0, 0, 0.158], ["O", "2h", "1/3", "2/3", 0.3198]], "relaxed_in": "r²SCAN", "starting_structure": "a calculated one from the Open Quantum Materials Database"}, "values": {"band_gap_eV": 2.22, "gap_type": "indirect", "valence_top_at": "L", "conduction_bottom_at": "Γ", "least_direct_gap_eV": 2.83, "least_direct_gap_at": "L", "band_gap_with_spin_orbit_eV": 2.12, "least_direct_gap_with_spin_orbit_eV": 2.5}, "ground_state": {"method": "r²SCAN", "program": "dft", "energy_above_hull_meV_per_atom": 77, "band_gap_eV": 1.38, "band_gap_with_spin_orbit_eV": 1.29, "magnetic_order": "none"}, "run_times": {"this_property": ["HSE06 single point with band energies (8 atoms, 300 k-points, bands at 5 k-points): 22 s on 16 vCPUs (AMD EPYC).", "HSE06 single point (8 atoms, 72 k-points): 8 s on 16 vCPUs (AMD EPYC).", "HSE06+SOC single point (8 atoms, 72 k-points): 30 s on 16 vCPUs (AMD EPYC).", "Together these used 16 vCPU-minutes."]}}